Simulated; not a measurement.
{"formula": "Sr2ZnSnN", "space_group": "P2_1/m", "property": "orbital make-up of the electronic states", "method": {"name": "r²SCAN+rVV10, with Löwdin's projections of the states", "program": "our DFT code", "known_error": "In our tests on 61 crystals, our DFT code and VASP agreed within 0.05 eV on a centre and 1 point on a share nine times in ten, but another choice of orbitals often changes a share by 10 to 60% of itself, and typically moves a centre by 0.1 eV, or by 0.3 for an early metal's d and 0.7 for a metal's p."}, "notes": ["Our DFT code projects the states on free atoms' orbitals, made orthogonal by Löwdin's method, and our own script averages over energy, so counts and shares are approximate.", "A shell's centre is the mean energy of the middle 80% of its filled states, over all its element's atoms, and its marks are the means around their 10% and 90% points. Its count includes its share of the bonds, so a formally empty shell has one too.", "What a shell has below the lowest energy that is counted, as in the 2s bands of N, O and F, is left out, so its count can be short.", "In our tests against measurement (in arXiv:1505.05245 and arXiv:2007.11150), r²SCAN put the d states of Zn and Cd 1.6 to 3.2 eV too high.", "Energies are from the Fermi level, and states are counted down to −12 eV, or −17 for Zn 3d and Sn 5s. A shell may have gaps between its marks, so its centre is a mean and needn't be a level. Weight in a distant band can pull a mark far out, and the centre too.", "Densities of states are of both spins, and are converged to about 5%, except beside narrow peaks and in dips. Those at the Fermi level are averaged over about 0.1 eV, so beside a steep edge they take in its tail.", "The rest of the states lies in shells that aren't named, such as most elements' outer s, or in no orbital, as between the atoms. Most metals' empty p shells aren't projected on, so their neighbours' counts and shares take in part of that weight.", "The empty d shell of Sr is projected on for the shares, and not for the counts.", "The d shell of Sr is wide enough to take in part of the neighbours' states, so its weight at the Fermi level can be too high.", "These states are calculated without spin–orbit coupling, which would split Sn 5p."], "values": {"filled_shells": {"Zn 3d": {"electrons_per_atom": 9.9, "centre_eV": -6.94, "lower_mark_eV": -7.2, "upper_mark_eV": -6.7}, "Sn 5s": {"electrons_per_atom": 1.7, "centre_eV": -6.61, "lower_mark_eV": -7.9, "upper_mark_eV": -3.1}, "Sn 5p": {"electrons_per_atom": 3.8, "centre_eV": -1.13, "lower_mark_eV": -3.6, "upper_mark_eV": -0.2}, "N 2p": {"electrons_per_atom": 4.8, "centre_eV": -1.71, "lower_mark_eV": -3.5, "upper_mark_eV": -0.7}}, "states_at_the_fermi_level_per_eV_per_atom": 0.41, "mean_states_per_eV_per_atom_in_ranges_from_the_fermi_level": {"−1.5 to 0 eV": 0.73, "−0.3 to 0 eV": 0.63, "0 to 0.3 eV": 0.17, "0 to 1.5 eV": 0.097}, "shares_at_the_fermi_level_percent": {"Sn 5p": 61, "Sr 4d": 24, "N 2p": 7, "Zn 3d": 1, "Sn 5s": 1, "the rest": 5}, "states_at_the_fermi_level_per_eV_per_atom_of_its_element": {"Sr 4d": 0.25, "Zn 3d": 0.024, "Sn 5s": 0.014, "Sn 5p": 1.27, "N 2p": 0.16}}, "structure": {"cell": {"a": 7.39, "b": 3.879, "c": 9.308, "beta": 109.75}, "sites": [["Sr", "2e", 0.1868, 0.25, 0.3624], ["Sr", "2e", 0.1911, 0.25, 0.9717], ["Zn", "2e", 0.5579, 0.25, 0.7616], ["Sn", "2e", 0.6997, 0.25, 0.3046], ["N", "2e", 0.83, 0.25, 0.835]], "relaxed_in": "r²SCAN+rVV10", "starting_structure": "a calculated one from the Alexandria database"}, "ground_state": {"method": "r²SCAN+rVV10", "program": "our DFT code", "energy_above_hull_meV_per_atom": 30, "magnetic_order": "none"}, "notes_on_the_results": {"notes": ["Within 1.5 eV of the Fermi level the density of states, per eV and atom and averaged over about 0.1 eV, is highest (1.18) at −1.35 eV. It stays above half of that from −2.03 to −1.23 eV, which reaches beyond those 1.5 eV. Within 1.5 eV of the Fermi level it is lowest (0.062) at +0.95 eV."]}, "run_times": {"this_property": ["Our DFT code, r²SCAN+rVV10 single point with density of states, 2 runs (10 atoms, 180 k-points, 1,360-point k-mesh for the density of states): 37 to 42 s each on 16 vCPUs (AMD EPYC).", "Of these, the runs added for the analysis of the shells (methods run: r²SCAN+rVV10) used 11 vCPU-minutes.", "Of these, the runs added for the analysis of the Fermi level (methods run: r²SCAN+rVV10) used 9.9 vCPU-minutes.", "A calculation may also rest on runs that weren't added for it."]}}